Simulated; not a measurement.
{"formula": "AgMn2Se4", "space_group": "Fd-3m", "property": "plasma frequency and Fermi velocity", "method": {"name": "r²SCAN", "program": "The DFT code and BoltzTraP2 26.3.1", "known_error": "In our tests on 28 metals, its plasma frequencies missed the measured ones by 13% in the median and were mostly too high, most of all in the magnets Fe and FeSn, at 1.7 and 2.6 times the measured."}, "notes": ["BoltzTraP2 interpolated the bands from 72 irreducible k-points. The sums over the Fermi surface are at 300 K, without spin–orbit coupling. The plasma frequency is Drude's, unscreened. All electrons are taken to have one mean free path λ, which isn't calculated. Correlations that make electrons heavier are left out.", "These are the figures of the magnetic order that is given, and can change much with that order.", "The remaining notes are on the crystal's structure and ground state.", "Without a U, r²SCAN can turn an insulating sulfide or selenide with moments into a metal, as r²SCAN did GaV₄S₈ in our tests, though most such metals had no gap in HSE06 either.", "r²SCAN can give a metal moments that are too large, or that the real one lacks, and can choose the wrong order."], "caution": "The crystal's structure or ground state is in some doubt; see the notes after the results.", "values": {"plasma_frequency_eV": 2.23, "rms_fermi_velocity_1e5_m_per_s": 3.31, "resistivity_times_mean_free_path_1e-16_ohm_m2": 36.5, "spin_polarisation_of_current_percent": 100}, "structure": {"origin_choice": 2, "cell": {"a": 10.754}, "sites": [["Ag", "8a", 0.125, 0.125, 0.125], ["Mn", "16d", 0.5, 0.5, 0.5], ["Se", "32e", 0.2629, 0.2629, 0.2629]], "relaxed_in": "r²SCAN", "starting_structure": "a calculated one, made by putting other elements into a structure from the Materials Project or the Crystallography Open Database and relaxing it with the learned potential PET-OMat"}, "ground_state": {"method": "r²SCAN", "program": "dft", "energy_above_hull_meV_per_atom": 0, "magnetic_order": "ferromagnetic"}, "notes_on_the_results": {"notes": ["The mean plasma frequency is 2.23 eV for the majority spin and 0.01 eV for the minority spin, which add in squares. In these sums the two spins have 0.39 and 0.00 states per eV and atom. With one relaxation time, the current's spin polarisation is 100%, in favour of the majority spin.", "The remaining notes are on the crystal's structure and ground state.", "The Mn ions lie on a symmetry axis and, by a rough count from the net moment, may have their d level partly filled, and no run started from a Jahn–Teller distortion that alternates from ion to ion. So r²SCAN could have missed a gap that needs such a distortion, or an order of the orbitals or charges."]}, "run_times": {"this_property": ["r²SCAN single point with band energies, 5 runs (14 atoms, 7×7×7 k-mesh, spin-polarised): from 18 s (bands at 16 k-points) to 83 s (bands at 320 k-points) on 16 vCPUs (Intel Xeon), summing to 3.9 min.", "BoltzTraP2, band interpolation and Boltzmann transport, 3 runs (14 atoms, 12 bands): from 3 s (16 irreducible k-points) to 5 s (72 irreducible k-points) on 4 vCPUs (AMD EPYC), summing to 12 s.", "Together these used 63 vCPU-minutes."]}}